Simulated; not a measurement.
{"formula": "LaZn3As3", "space_group": "P6_3/m", "property": "effective masses", "method": {"name": "r²SCAN+rVV10 without spin–orbit coupling or phonons, as the bare bands' conductivity masses, averaged over each edge's carriers at 300 K", "program": "The DFT code and BoltzTraP2 26.3.1", "known_error": "In our tests against HSE06 with spin–orbit coupling, r²SCAN's mean masses were 8% off for the electrons of 12 semiconductors and 13% off for the holes of nine, which were mostly too light."}, "notes": ["A carrier's mass is the harmonic mean over directions.", "The distance to the next band is the least at one k-point, among the states within 0.1 eV of the edge.", "Coordinates of k are in the reciprocal axes of the conventional cell."], "caution": "The crystal's structure or ground state is in some doubt; see the notes after the results.", "structure": {"cell": {"a": 9.809, "c": 4.106}, "sites": [["La", "2c", "1/3", "2/3", 0.25], ["Zn", "6h", 0.3784, 0.047, 0.25], ["As", "6h", 0.4181, 0.3122, 0.25]], "relaxed_in": "r²SCAN+rVV10", "starting_structure": "a calculated one from the Alexandria database"}, "values": {"electron_mass_mₑ": 0.59, "electron_masses_by_direction_mₑ": {"in the ab plane": 0.86, "along c": 0.37}, "electron_density_of_states_mass_mₑ": 1.7, "effective_density_of_conduction_states_at_300_K_per_cm3": 5.8e+19, "conduction_bottom_at": "near k = (0.09, 0.44, 0)", "distance_to_the_next_conduction_band_eV": 0.04, "hole_mass_mₑ": 0.27, "hole_masses_by_direction_mₑ": {"in the ab plane": 0.57, "along c": 0.13}, "hole_density_of_states_mass_mₑ": 0.33, "effective_density_of_valence_states_at_300_K_per_cm3": 4.8e+18, "valence_top_at": "Γ", "distance_to_the_next_valence_band_eV": 0.27}, "ground_state": {"method": "r²SCAN+rVV10", "program": "dft", "energy_above_hull_meV_per_atom": 64, "magnetic_order": "none"}, "notes_on_the_results": {"notes": ["The remaining notes are on the crystal's structure and ground state.", "The crystal lies 64 meV per atom above another structure of this formula, a measured one (COD 4326722) in space group Pnma.", "At its size, the gap in r²SCAN+rVV10 is typically 20 to 40% too narrow, by our tests, and can be under half the real one."]}, "run_times": {"this_property": ["r²SCAN+rVV10 single point with band energies, 6 runs (14 atoms, 128 k-points): from 14 s (bands at 30 k-points) to 42 s (bands at 320 k-points) on 16 vCPUs (Intel Xeon), summing to 2.9 min.", "r²SCAN+rVV10 single point with band energies (14 atoms, 128 k-points, bands at 1 k-point): 16 s on 4 vCPUs (Intel Xeon).", "BoltzTraP2, band interpolation and Boltzmann transport (14 atoms, 5 bands, 446 irreducible k-points): 14 s on 4 vCPUs (Intel Xeon).", "Together these used 49 vCPU-minutes."]}}